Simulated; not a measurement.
{"formula": "TiPtGe", "space_group": "F-43m", "property": "barrier to an atom's migration", "of": {"atom": "Ge", "mechanism": "interstitial", "path": "the easiest"}, "method": {"name": "HSE06 in a supercell, on paths from nudged elastic bands in the learned potential PET-MAD", "program": "The DFT code, with UPET 0.3.1 and ASE 3.30 for the paths", "known_error": "In our tests on 21 barriers of charged defects in insulators, nearly all of them vacancies, HSE06 missed the measured one by 0.16 eV on average and was too low in 17, where r²SCAN missed by 0.13 eV; none of those defects was neutral."}, "notes": ["The barrier is the least energy, above the lowest form of one isolated interstitial, at which the hops that were found join into an endless path. The energy to make the interstitial, its binding to other defects, and zero-point motion are left out.", "The supercell has 48 atoms and repeats every 10.3 Å, with the crystal's lattice held. The supercell is neutral, but its interstitial may pass charge to the crystal's bands, and a real one may be charged. The lattice is r²SCAN's, and HSE06's own could give another barrier.", "The potential's own figures, the hops' lengths and the size corrections come from structures that the learned potential PET-MAD relaxed and DFT didn't. The potential was trained on r²SCAN.", "Each energy has its own size correction, for the strain between the defect and its periodic copies, which the potential finds in a cell of 192 atoms.", "HSE06 samples the supercell's whole zone with one special k-point.", "For such a defect a potential can be much farther from DFT than for a simple ion in a salt.", "Fixed settings of the search for hops, unless a run says otherwise: BFGS relaxes the defect's forms to 0.015 eV/Å or for 150 steps, whichever comes first. Each hop is first relaxed halfway along, in up to 5 of the roomiest ways past the atoms in between. Only hops that may bear on a barrier, and a few more, get a band, by one of those ways. Another way gets one only if its middle lies below that band's top, so a lower way can be missed. A band starts with 5 to 9 images between its ends, and has springs of 1 eV/Å² and the improved tangent. FIRE moves it to 0.3 eV/Å or for 25 steps, and then, with its top image climbing and looser limits for the others, to 0.04 eV/Å or for 80 steps. A band that passes a resting place is split there. A top image that hasn't settled is then moved on its own, by BFGS. A hop is given up if its ends relax to other places, if over 0.12 eV/Å is left on its top image, or if an atom jumps over 2.2 Å between images. In a larger cell BFGS relaxes each form and saddle to 0.01 eV/Å or for 110 steps, with a saddle kept from moving along its unstable mode, or along its band if none is found. It counts as lost there if its fastest atom's distance to one of its 4 nearest neighbours changes by over 0.3 Å. Any band still running 120 minutes into the search is stopped, and so is any relaxation at 180 minutes.", "Fixed settings of the denser bands in PET-MAD: up to 12 hops that still have no saddle, and may decide the easiest path or the barrier that was asked for, get such bands from two starts, and keep the lower. Those have 7 to 35 images between their ends, whatever number the run has set, and springs of 5 eV/Å². FIRE moves them whole for up to 250 steps, and only then do their top images climb, by BFGS. They are given up 220 minutes into the search, and in this potential the search's other two limits on time are 180 minutes longer than usual.", "Fixed settings of DFT's correction of a hop: it takes up to 10 quasi-Newton steps, which start from the potential's force constants and move no atom over 0.2 Å. They end once the next is predicted to change the energy by under 0.02 eV, or 0.06 after the last that is allowed, and that change is added. A saddle whose first forces reach 0.15 eV/Å (rms) is also tested by a step off it, if any step is left. HSE06 takes its own such steps after the semilocal functional's, from that one's geometry and force constants wherever it has settled the cell.", "The values leave out spin–orbit coupling.", "The remaining notes are on the crystal's structure and ground state.", "In an intermetallic compound, boride, carbide or silicide of a transition metal, the gap in r²SCAN can be too wide as well as too narrow.", "With spin–orbit coupling a gap in r²SCAN is usually too narrow, so it needn't be nearer the real one than the gap without."], "values": {"barrier_eV": 1.2, "path_crosses_the_crystal": "in all three directions", "hops_calculated_in_DFT": [{"between": "two like interstitial sites", "atoms_move_by_Å": [2.58, 2.57], "saddle_above_the_lowest_form_eV": 1.2}], "neighbours_of_the_atom_that_moves_farthest": {"at_the_limiting_saddle": "1 Ge at 2.42 Å, 3 Pt at 2.47 to 2.63 Å and 3 Ti at 2.50 to 2.71 Å", "nearest_other_atom_there": "Ge at 3.11 Å", "nearest_Ge_when_it_is_on_its_lattice_site": "12 at 4.21 Å"}, "size_correction_in_the_barrier_eV": 0.02, "by_the_learned_potential_alone": {"barrier_eV": 1.29, "energies_along_the_limiting_hop_without_size_correction_eV": [0.0, 0.43, 1.09, 1.28, 1.09, 0.43, 0.0], "limiting_hop_bows_by_Å": 0.0}}, "structure": {"cell": {"a": 5.948}, "sites": [["Ti", "4a", 0, 0, 0], ["Pt", "4c", 0.25, 0.25, 0.25], ["Ge", "4b", 0.5, 0.5, 0.5]], "relaxed_in": "r²SCAN", "starting_structure": "a calculated one from the Materials Project"}, "ground_state": {"method": "r²SCAN", "program": "dft", "energy_above_hull_meV_per_atom": 0, "magnetic_order": "none"}, "notes_on_the_results": {"notes": ["As the potential relaxes it, without DFT, the interstitial is at (0.25, 0.25, 0.75), with 4 Ti at 2.65 Å, 4 Ge at 2.73 Å and 6 Pt at 2.95 Å.", "For comparison, r²SCAN by the DFT code puts the limiting saddle 1.09 eV above the same form of the interstitial, with the same correction for the cell's size, where HSE06 has 1.20.", "The supercell's net moment is 2.0 μB with the interstitial at rest, and 2.0 at the saddle. Each was started from one pattern of spins, and other states of the spins or orbitals, which weren't searched, could shift the barrier.", "On the interstitial as r²SCAN had relaxed it, HSE06 found forces of 0.07 eV/Å (rms), for which the change from relaxing, under 0.02 eV, was only estimated. On the saddle as r²SCAN had relaxed it, HSE06 found forces of 0.09 eV/Å (rms), and took 1 step, which moved atoms by up to 0.05 Å.", "In the supercell the potential has 1.28 eV for the saddle that limits its own easiest path, and on the same structures, with no atom moved, a second potential, PET-OMat, has 1.32 eV.", "The search follows a limited number of forms and hops, and can miss a lower path. Of 2 candidate hops, 1 was followed to a saddle. The search dropped 1 of the 2 beforehand, for lying over about 5 eV halfway or for sliding to another resting place."]}, "run_times": {"this_property": ["HSE06 single point, 4 runs: from 6 s (3 atoms, 5×5×5 k-mesh) to 98 s (49 atoms, 1 k-point, spin-polarised) on 16 vCPUs (AMD EPYC), summing to 4.7 min.", "The learned potential PET-MAD, relaxations and nudged elastic bands for an interstitial's hops, then single points of the smaller cell in PET-OMat (49 atoms, at least 1 path, minima and saddles relaxed again with 193 atoms): 56 s on 16 vCPUs (Intel Xeon).", "The learned potential PET-MAD, finite-difference Hessian to precondition DFT's steps, 2 runs (49 atoms): 30 to 35 s each on 4 vCPUs (AMD EPYC).", "r²SCAN single point, 6 runs (49 atoms, 1 k-point, spin-polarised): 35 s to 3.5 min each on 4 vCPUs (AMD EPYC), summing to 7.3 min.", "Together these used 2.1 vCPU-hours."]}}